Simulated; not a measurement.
{"formula": "LiGdP2S6", "space_group": "P-1", "property": "electric field gradients and quadrupole couplings", "method": {"name": "r²SCAN", "program": "dft", "known_error": "In our tests on 74 crystals, none a known magnet or with a U, 83 quadrupole couplings lay typically 10% from the measured ones, but small ones can be far off, and in four salts with nearly degenerate d orbitals Fe's Mössbauer splittings were mostly 1.6 to 3 times too large."}, "notes": ["The gradients are for atoms at rest. Vzz is the tensor's principal value of largest size. A coupling is the size of eQVzz/h, for the isotope's tabulated quadrupole moment Q (Stone, IAEA, INDC(NDS)-0833, 2021). A site's number counts its element's sites in the structure's order.", "Spin–orbit coupling is left out, which can move the gradients at and beside Gd. In our tests it moved some heavy elements' by next to nothing, and Bi's in Bi₂Se₃ by over half.", "The gradient at Gd is less sure than the known error says: in our tests on three metals, Gd's was 0.4 to 1.6 times the measured one.", "The gradients are those of the magnetic state, whose order, uneven filling of the orbitals or slight distortion can give a site a gradient or an asymmetry that the structure's symmetry forbids. Where it makes a site's atoms differ, the largest is given. An NQR line leaves out the hyperfine field of that order, which would split it.", "The remaining notes are on the crystal's structure and ground state.", "The gap in r²SCAN is typically 20 to 30% too narrow, by our tests.", "r²SCAN can choose the wrong magnetic order, or give one to a crystal that really has none."], "caution": "Some of these results are doubtful; see the notes after them.", "values": {"sites": {"Li": {"Vzz_1e21_V_per_m2": -0.12, "asymmetry": 0.86, "Vzz_axis": "towards a neighbouring S", "isotope": "7Li", "quadrupole_coupling_size_MHz": 0.116, "highest_NQR_line_MHz": 0.065}, "Gd": {"Vzz_1e21_V_per_m2": -8.22, "asymmetry": 0.62, "isotope": "155Gd", "quadrupole_coupling_size_MHz": 252, "highest_NQR_line_MHz": 134}, "P1": {"Vzz_1e21_V_per_m2": -1.24, "asymmetry": 0.97}, "P2": {"Vzz_1e21_V_per_m2": 1.63, "asymmetry": 0.88}, "S1": {"Vzz_1e21_V_per_m2": 17.5, "asymmetry": 0.29, "isotope": "33S", "quadrupole_coupling_size_MHz": 29.4, "highest_NQR_line_MHz": 14.9}, "S2": {"Vzz_1e21_V_per_m2": 17.6, "asymmetry": 0.18, "isotope": "33S", "quadrupole_coupling_size_MHz": 29.5, "highest_NQR_line_MHz": 14.8}, "S3": {"Vzz_1e21_V_per_m2": 17.6, "asymmetry": 0.17, "isotope": "33S", "quadrupole_coupling_size_MHz": 29.6, "highest_NQR_line_MHz": 14.8}, "S4": {"Vzz_1e21_V_per_m2": 16.9, "asymmetry": 0.2, "isotope": "33S", "quadrupole_coupling_size_MHz": 28.4, "highest_NQR_line_MHz": 14.3}, "S5": {"Vzz_1e21_V_per_m2": 17.2, "asymmetry": 0.15, "isotope": "33S", "quadrupole_coupling_size_MHz": 28.8, "highest_NQR_line_MHz": 14.5}, "S6": {"Vzz_1e21_V_per_m2": 18.5, "asymmetry": 0.24, "isotope": "33S", "quadrupole_coupling_size_MHz": 31.0, "highest_NQR_line_MHz": 15.7}}}, "structure": {"cell": {"a": 6.877, "b": 7.153, "c": 9.159, "alpha": 88.75, "beta": 86.83, "gamma": 84.73}, "sites": [["Li", "2i", 0.0407, 0.1581, 0.1425], ["Gd", "2i", 0.4793, 0.624, 0.2558], ["P", "2i", 0.1433, 0.546, 0.5294], ["P", "2i", 0.4308, 0.8975, 0.9348], ["S", "2i", 0.1358, 0.5477, 0.752], ["S", "2i", 0.172, 0.7933, 0.4297], ["S", "2i", 0.2006, 0.8273, 0.069], ["S", "2i", 0.3433, 0.3368, 0.4557], ["S", "2i", 0.3589, 0.3251, 0.0634], ["S", "2i", 0.3603, 0.0173, 0.7443]], "relaxed_in": "r²SCAN", "starting_structure": "a guess, made by putting other elements into another crystal's structure, and relaxing or resizing it with learned potentials"}, "ground_state": {"method": "r²SCAN", "program": "dft", "energy_above_hull_meV_per_atom": 0, "magnetic_order": "ferromagnetic", "kind_of_order_is_decided_in_this_method": false}, "notes_on_the_results": {"notes": ["Where the asymmetry is near 1, Vzz's sign and axis say little.", "The remaining notes are on the crystal's structure and ground state.", "The magnetic order is undecided, since the lowest states are too close to rank with confidence."]}, "run_times": {"this_property": ["r²SCAN single point with electric field gradients (20 atoms, 96 k-points, spin-polarised): 79 s on 16 vCPUs (Intel Xeon)."]}}